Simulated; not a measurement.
{"material": "amorphous SiO₂/largely crystalline HfO₂ with an oxide layer of 75% B and 25% Ag", "family": "dipole layers between amorphous silica and largely crystalline hafnia", "design": {"dopant": "Ag", "codopant": "B", "share": 75}, "added_cations_1e14_per_cm2": {"Ag": 1.81, "B": 5.44}, "method": "Learned potentials made this structure. NEP89 quenched the two films, and PET-MAD relaxed them, and then, with every mass set to 25 u, melted the middle of the stack at 5000 K, held it at 3200 K for 4.5 ps, cooled it to 1400 K in 9 ps and then to 100 K, and relaxed it. r²SCAN at 500 eV (PAW, Γ point, dipole correction) then relaxed it for up to 12 steps, towards 0.12 eV/Å. Atoms tagged 0 stayed where the potentials put them, and those tagged 2 moved as one body. The undoped stacks' and crystalline oxides' values were calculated beforehand in the DFT code, with the same PAW files. A threshold shift is the vacuum step of a blank, which is the same stack with a layer of HfO₂, less this stack's.", "check_against_measurements": "This method missed its check: for six elements, differences between mean shifts were 0.32 V off, where 0.25 was allowed and predicting no change gives 0.44. That supports a large change's direction, and not its size. The other quantities are unchecked. No measured shift was compared for Ag. No measured shift was compared for B.", "limits": "There is no silicon channel, gate metal or fixed charge, and the layer was put at the interface by hand. The potentials have no explicit long-range electrostatics. PET-MAD's energies favour large dipoles more than r²SCAN's do, so it probably exaggerates differences between layers. The slab's free faces can set its gap. The melt's height is fixed by an assumed volume for each oxide, which the added thickness mostly repeats.", "note": "This is one small glass. Its step scatters from glass to glass by 0.6 to 1.2 V, depending on the layer, so only the mean of many is a prediction. A state's shares are as the DFT code divides it among the atoms, and another division would give other shares.", "zero_of_the_shifts": "The blank only adds HfO₂ to HfO₂, which should shift nothing, yet its vacuum step lies 0.26 ± 0.05 V from that of the stack with no layer, for an unknown cause. So the zero of these shifts is unsure by about that much, and those from the blank were mostly more negative than the measured ones.", "threshold_shift_of_all_cells_V": {"mean": -0.613, "standard_error": 0.095, "cells": 127, "mean_from_the_stack_with_no_layer": -0.352}, "r2SCAN": {"vacuum_step_hafnia_less_silica_eV": -2.808, "slab_gap_eV": 2.249, "highest_filled_state_shares": {"O": 0.53, "Si": 0.03, "Hf": 0.0, "B": 0.0, "Ag": 0.43}, "lowest_empty_state_shares": {"O": 0.4, "Si": 0.0, "Hf": 0.6, "B": 0.01, "Ag": 0.0}, "threshold_shift_V": 1.237, "largest_force_left_eV_per_angstrom": 0.101, "dopants": {"Ag": {"effective_coordination_number": 3.39, "oxygen_bond_angstrom": 2.346, "share_of_its_oxygens_on_Si": 0.29, "share_of_its_oxygens_on_Hf": 0.71}, "B": {"effective_coordination_number": 2.95, "oxygen_bond_angstrom": 1.378, "share_of_its_oxygens_on_Si": 0.12, "share_of_its_oxygens_on_Hf": 0.81}}, "Si_O_Si_bridges": 46, "oxygens_on_one_Si": 4, "O_O_bonds": 0}, "structure_from_the_learned_potentials": {"cell_angstrom": [10.5, 10.5, 28.0], "elements": "O Si Si O O Si Si O O Si O O O O O O Si Si O O O O O Si O O O O O Si O O Si Si Si O O O O O Si O Si O O Si O Si O O O O O O Si Si Si O Si O Si O O O O O Si Si Si O O O O O O O Hf O O Hf Hf O Hf O Hf O O Hf O O O Hf O O Hf O Hf O O Hf O O O O Hf O O O Hf Hf O O O Hf O Hf O Hf O O O Hf O Hf O Hf O O O Hf O O Hf O O Hf O Hf O O O Hf O O O O B O Ag B B O B B O B O O Ag O O O", "tags": "011101101001001000001100111100000101100011010011010001100011010011011000122121121211212112122221111211222212211222212111211221121211122122112122111111111111111111", "positions_angstrom": [[3.617, 1.126, 7.136], [9.936, 2.64, 12.242], [8.061, 0.639, 11.705], [8.254, 0.806, 10.092], [2.63, 7.328, 5.309], [6.962, 5.957, 11.389], [1.489, 1.381, 10.509], [6.095, 4.151, 5.546], [7.59, 7.032, 12.467], [1.507, 3.139, 5.932], [9.418, 0.23, 5.763], [1.852, 8.259, 9.717], [2.141, 4.634, 5.693], [0.182, 6.115, 5.755], [6.285, 2.992, 9.903], [10.441, 2.784, 5.6], [6.279, 2.517, 5.736], [1.749, 6.162, 6.085], [7.219, 9.412, 6.615], [8.988, 1.961, 7.686], [2.035, 0.018, 11.179], [9.41, 1.11, 12.497], [2.459, 2.173, 5.035], [8.832, 9.543, 6.716], [6.561, 4.506, 12.03], [4.129, 8.755, 10.657], [9.229, 7.901, 10.553], [9.836, 4.792, 15.596], [9.32, 8.074, 6.319], [2.61, 7.685, 8.405], [4.846, 8.746, 6.076], [6.202, 2.205, 7.335], [6.778, 5.261, 6.537], [8.673, 8.207, 12.029], [9.443, 6.507, 6.691], [0.287, 1.131, 9.479], [6.87, 1.705, 12.061], [1.699, 2.822, 7.527], [9.465, 6.393, 8.323], [7.808, 2.2, 5.285], [0.898, 8.48, 13.625], [5.654, 6.667, 10.76], [3.26, 8.761, 5.852], [0.238, 5.664, 10.634], [5.09, 1.649, 5.02], [9.194, 1.832, 6.061], [2.793, 1.858, 9.685], [2.522, 8.987, 11.004], [9.324, 9.931, 8.214], [8.049, 5.659, 10.264], [3.969, 6.852, 8.718], [2.619, 8.9, 7.33], [6.53, 4.688, 8.036], [1.999, 8.367, 12.407], [7.115, 3.142, 11.294], [3.077, 2.262, 8.163], [6.088, 8.315, 6.982], [6.265, 6.781, 6.492], [9.514, 6.358, 9.948], [8.766, 3.274, 11.282], [3.602, 1.123, 5.505], [10.148, 3.534, 13.594], [8.343, 5.433, 6.192], [1.749, 6.509, 7.693], [7.798, 9.59, 12.084], [9.884, 8.238, 13.091], [5.746, 3.326, 8.413], [9.319, 0.887, 8.883], [4.982, 7.679, 9.722], [5.972, 8.356, 8.615], [3.092, 10.142, 5.002], [4.138, 3.494, 8.263], [2.719, 4.911, 14.61], [0.379, 7.759, 20.974], [0.428, 9.511, 22.929], [1.067, 9.4, 19.035], [1.794, 9.509, 21.454], [9.612, 2.698, 18.661], [1.56, 2.501, 19.205], [7.042, 2.502, 21.473], [10.449, 7.442, 18.93], [5.631, 0.757, 20.984], [6.441, 4.595, 15.429], [4.354, 5.533, 18.719], [9.634, 4.253, 22.565], [8.856, 8.1, 17.794], [8.486, 9.506, 22.994], [2.654, 9.354, 17.638], [1.845, 4.353, 17.307], [8.154, 4.252, 21.186], [7.47, 6.344, 15.376], [7.042, 6.003, 21.472], [3.229, 9.507, 22.989], [8.488, 6.006, 22.994], [1.793, 2.508, 21.451], [6.667, 9.687, 19.364], [5.106, 7.326, 18.901], [4.085, 9.215, 19.056], [9.452, 5.642, 18.793], [7.046, 9.504, 21.468], [4.952, 5.76, 14.59], [0.38, 6.86, 17.04], [5.672, 2.502, 22.945], [5.627, 4.252, 20.986], [1.792, 6.009, 21.454], [2.908, 7.759, 21.17], [0.747, 9.917, 14.43], [8.157, 7.754, 21.181], [9.632, 7.755, 22.564], [5.914, 4.287, 18.738], [6.073, 7.967, 17.322], [5.628, 7.748, 20.986], [8.487, 2.502, 22.998], [9.635, 0.756, 22.563], [5.673, 6.001, 22.945], [0.365, 0.892, 18.616], [0.377, 4.258, 20.973], [4.998, 0.602, 19.028], [4.725, 3.494, 14.275], [1.441, 6.074, 19.402], [0.43, 2.508, 22.93], [3.294, 2.881, 17.524], [3.151, 0.818, 18.064], [4.376, 4.256, 22.566], [5.672, 9.505, 22.935], [2.031, 6.185, 16.109], [6.724, 6.093, 19.418], [2.911, 0.757, 21.168], [6.954, 10.05, 15.536], [4.376, 7.755, 22.566], [7.406, 4.62, 17.273], [5.477, 1.383, 14.949], [0.504, 4.338, 18.867], [2.907, 4.261, 21.17], [0.428, 6.006, 22.931], [7.374, 9.417, 17.518], [0.382, 0.762, 20.972], [4.377, 0.755, 22.565], [8.782, 0.633, 18.327], [7.248, 2.392, 19.224], [8.159, 0.755, 21.178], [8.786, 6.055, 16.777], [3.23, 2.508, 22.981], [3.23, 6.009, 22.986], [2.709, 9.808, 15.712], [0.826, 0.296, 16.735], [4.038, 4.764, 14.437], [0.932, 2.47, 11.588], [1.157, 5.499, 12.571], [1.437, 10.246, 15.555], [6.065, 0.538, 15.835], [3.133, 7.445, 17.191], [9.295, 3.982, 14.607], [8.438, 1.945, 18.727], [4.593, 2.618, 19.094], [4.448, 2.307, 14.984], [3.31, 2.153, 15.678], [5.044, 3.807, 16.866], [6.29, 8.056, 14.444], [5.893, 0.643, 17.227], [1.343, 7.284, 14.601], [7.978, 3.64, 14.585]]}, "structure_after_r2SCAN": {"cell_angstrom": [10.5, 10.5, 28.0], "elements": "O Si Si O O Si Si O O Si O O O O O O Si Si O O O O O Si O O O O O Si O O Si Si Si O O O O O Si O Si O O Si O Si O O O O O O Si Si Si O Si O Si O O O O O Si Si Si O O O O O O O Hf O O Hf Hf O Hf O Hf O O Hf O O O Hf O O Hf O Hf O O Hf O O O O Hf O O O Hf Hf O O O Hf O Hf O Hf O O O Hf O Hf O Hf O O O Hf O O Hf O O Hf O Hf O O O Hf O O O O B O Ag B B O B B O B O O Ag O O O", "tags": "011101101001001000001100111100000101100011010011010001100011010011011000122121121211212112122221111211222212211222212111211221121211122122112122111111111111111111", "positions_angstrom": [[3.617, 1.126, 7.136], [9.977, 2.502, 12.226], [8.067, 0.561, 11.654], [8.246, 0.804, 10.057], [2.63, 7.328, 5.309], [6.988, 5.877, 11.353], [1.523, 1.307, 10.49], [6.095, 4.151, 5.546], [7.567, 6.977, 12.422], [1.507, 3.139, 5.932], [9.418, 0.23, 5.763], [1.854, 8.259, 9.706], [2.141, 4.634, 5.693], [0.182, 6.115, 5.755], [6.302, 2.99, 9.905], [10.441, 2.784, 5.6], [6.279, 2.517, 5.736], [1.749, 6.162, 6.085], [7.219, 9.412, 6.615], [8.988, 1.961, 7.686], [2.071, -0.039, 11.196], [9.442, 0.975, 12.431], [2.459, 2.173, 5.035], [8.832, 9.543, 6.716], [6.613, 4.439, 12.063], [4.163, 8.693, 10.674], [9.223, 7.828, 10.515], [9.816, 4.277, 15.737], [9.32, 8.074, 6.319], [2.61, 7.685, 8.405], [4.846, 8.746, 6.076], [6.202, 2.205, 7.335], [6.778, 5.261, 6.537], [8.664, 8.13, 11.983], [9.443, 6.507, 6.691], [0.305, 1.078, 9.479], [6.894, 1.638, 12.04], [1.699, 2.822, 7.527], [9.465, 6.393, 8.323], [7.808, 2.2, 5.285], [0.912, 8.277, 13.513], [5.686, 6.565, 10.689], [3.26, 8.761, 5.852], [0.298, 5.628, 10.591], [5.09, 1.649, 5.02], [9.194, 1.832, 6.061], [2.818, 1.805, 9.675], [2.558, 8.935, 10.99], [9.324, 9.931, 8.214], [8.109, 5.548, 10.276], [3.969, 6.852, 8.718], [2.619, 8.9, 7.33], [6.53, 4.688, 8.036], [2.039, 8.228, 12.345], [7.154, 3.076, 11.284], [3.077, 2.262, 8.163], [6.088, 8.315, 6.982], [6.265, 6.781, 6.492], [9.548, 6.296, 9.93], [8.809, 3.201, 11.316], [3.602, 1.123, 5.505], [10.216, 3.279, 13.636], [8.343, 5.433, 6.192], [1.749, 6.509, 7.693], [7.807, 9.515, 12.02], [9.881, 8.07, 13.037], [5.746, 3.326, 8.413], [9.333, 0.884, 8.868], [5.006, 7.639, 9.709], [5.972, 8.356, 8.615], [3.092, 10.142, 5.002], [4.138, 3.494, 8.263], [2.677, 4.599, 14.224], [0.466, 7.378, 20.691], [0.514, 9.129, 22.645], [1.184, 9.047, 18.809], [1.88, 9.127, 21.17], [9.645, 2.334, 18.459], [1.621, 2.132, 18.903], [7.129, 2.12, 21.189], [10.551, 7.076, 18.65], [5.718, 0.375, 20.7], [6.456, 4.204, 15.178], [4.427, 5.265, 18.477], [9.721, 3.871, 22.281], [8.983, 7.788, 17.51], [8.573, 9.125, 22.711], [2.761, 9.018, 17.401], [1.949, 4.0, 17.026], [8.24, 3.87, 20.902], [7.565, 5.88, 15.06], [7.129, 5.621, 21.189], [3.316, 9.125, 22.705], [8.575, 5.624, 22.711], [1.88, 2.126, 21.168], [6.786, 9.282, 19.055], [5.264, 7.021, 18.612], [4.232, 8.87, 18.776], [9.497, 5.318, 18.609], [7.132, 9.122, 21.184], [4.885, 5.431, 14.49], [0.466, 6.406, 16.824], [5.759, 2.12, 22.661], [5.714, 3.87, 20.702], [1.879, 5.627, 21.17], [2.995, 7.377, 20.886], [0.781, 9.733, 14.288], [8.244, 7.372, 20.897], [9.719, 7.373, 22.28], [5.893, 3.946, 18.483], [6.263, 7.575, 16.999], [5.715, 7.366, 20.702], [8.574, 2.12, 22.714], [9.721, 0.374, 22.28], [5.76, 5.619, 22.661], [0.398, 0.536, 18.409], [0.464, 3.876, 20.689], [5.147, 0.279, 18.725], [4.721, 3.177, 13.999], [1.518, 5.676, 19.135], [0.516, 2.126, 22.646], [3.319, 2.476, 17.234], [3.333, 0.448, 17.78], [4.462, 3.874, 22.283], [5.759, 9.123, 22.652], [2.128, 5.862, 15.835], [6.823, 5.736, 19.147], [2.998, 0.375, 20.884], [7.013, 9.714, 15.218], [4.462, 7.373, 22.283], [7.339, 4.301, 17.04], [5.511, 1.064, 14.679], [0.544, 4.0, 18.52], [2.994, 3.879, 20.887], [0.515, 5.624, 22.647], [7.5, 9.096, 17.184], [0.468, 0.38, 20.689], [4.464, 0.373, 22.281], [8.838, 0.28, 18.011], [7.277, 1.975, 18.954], [8.246, 0.373, 20.894], [8.726, 5.727, 16.617], [3.317, 2.126, 22.697], [3.317, 5.628, 22.702], [2.795, 9.518, 15.486], [0.964, 0.042, 16.571], [4.014, 4.434, 14.173], [0.971, 2.393, 11.576], [1.397, 5.14, 12.324], [1.541, 10.008, 15.367], [6.149, 0.218, 15.53], [3.223, 7.126, 16.915], [9.329, 3.55, 14.656], [8.484, 1.575, 18.458], [4.634, 2.271, 18.842], [4.461, 1.968, 14.686], [3.315, 1.808, 15.364], [5.03, 3.431, 16.617], [6.117, 7.626, 14.35], [6.039, 0.335, 16.932], [1.37, 7.09, 14.494], [8.029, 3.149, 14.556]]}, "run_times": ["melt and quench of 2 cells with the learned potential PET-MAD, 64 runs (162 atoms): 2,825 to 5,617 s each on 4 vCPUs (AMD EPYC, Intel Xeon).", "r²SCAN relaxation, 127 runs (162 atoms): 125 to 1,172 s each on 16 vCPUs (AMD EPYC, Intel Xeon).", "HSE06 single point, 4 runs (162 atoms): 470 to 717 s each on 16 vCPUs (AMD EPYC, Intel Xeon)."]}